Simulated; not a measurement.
{"formula": "Ba2MgAl2As4", "space_group": "C2/m", "property": "relaxed structure and formation energy", "method": {"name": "r²SCAN+rVV10", "program": "dft"}, "notes": ["A learned potential took the relaxation's first steps, and DFT finished it. No distortion of lower symmetry was looked for, except any that an order of spins or orbitals brings, so the crystal may be unstable against one.", "The hull is built from a list of measured and predicted phases of these elements, in the same method. Most of those were relaxed by a learned potential and then loosely by DFT, which in a few left the potential's cell as it was.", "A label such as As1 counts that element's sites, in the structure's order.", "The formation energy is relative to bcc Ba, hcp Mg, fcc Al and grey As.", "Our list of phases has no other structure of this formula, so none was compared."], "caution": "Some of these results are doubtful; see the notes after them.", "structure": {"cell": {"a": 15.778, "b": 4.043, "c": 7.562, "beta": 108.73}, "sites": [["Ba", "4i", 0.1215, 0, 0.5399], ["Mg", "2a", 0, 0, 0], ["Al", "4i", 0.3308, 0, 0.0161], ["As", "4i", 0.2133, 0, 0.1894], ["As", "4i", 0.4796, 0, 0.2329]], "relaxed_in": "r²SCAN+rVV10", "before_relaxation": {"source": "a calculated one from the Alexandria database", "space_group": "C2/m", "cell": {"a": 15.993, "b": 4.097, "c": 7.633, "beta": 108.69}, "sites": [["Ba", "4i", 0.1226, 0, 0.5417], ["Mg", "2a", 0, 0, 0], ["Al", "4i", 0.3312, 0, 0.0174], ["As", "4i", 0.2131, 0, 0.1885], ["As", "4i", 0.4802, 0, 0.2338]]}}, "values": {"formation_energy_eV_per_atom": -1.007, "energy_above_hull_meV_per_atom": 47, "cohesive_energy_eV_per_atom": 3.9, "band_gap_eV": 0.59, "gap_is_direct": false, "least_direct_gap_eV": 0.87, "density_g_per_cm3": 4.74, "volume_Å3_per_atom": 25.38, "magnetic_order": "none", "dimensions_of_bonding": 3, "is_polar": false, "nearest_neighbours_Å": {"Al–As": 2.39, "Mg–As": 2.77, "Ba–As": 3.34}, "neighbours": {"Ba": "7 As at 3.34 to 3.41 Å", "Mg": "6 As (4 at 2.77 and 2 at 3.21 Å) [MgAs₆ octahedron, uneven bonds, angles 86 to 94°]", "Al": "4 As (1 at 2.39, 2 at 2.51 and 1 at 2.59 Å) [AlAs₄ tetrahedron, angles 102 to 116°]", "As1": "3 Al (2 at 2.51 and 1 at 2.59 Å), 1 Mg at 3.21 Å and 3 Ba (1 at 3.40 and 2 at 3.41 Å)", "As2": "1 Al at 2.39 Å, 2 Mg at 2.77 Å and 4 Ba (2 at 3.34 and 2 at 3.37 Å)"}, "shortest_distances_of_other_pairs_Å": {"Al–Al": 3.2, "Mg–Al": 3.38, "Ba–Ba": 3.69, "Ba–Al": 3.78, "Ba–Mg": 3.91}, "lowest_mixture_of_other_formulas": [{"formula": "Ba3Al3As5", "space_group": "R-3c", "share_of_atoms": 0.611, "formation_energy_eV_per_atom": -1.09, "structure_is_from": "the Materials Project"}, {"formula": "BaMg2As2", "space_group": "P-3m1", "share_of_atoms": 0.278, "formation_energy_eV_per_atom": -1.154, "structure_is_from": "the Materials Project"}, {"formula": "AlAs", "space_group": "F-43m", "share_of_atoms": 0.111, "formation_energy_eV_per_atom": -0.608, "structure_is_from": "the Materials Project"}], "energy_above_that_mixture_meV_per_atom": 47}, "notes_on_the_results": {"notes": ["With a gap as narrow as this crystal's, r²SCAN+rVV10 can put the wrong valley lowest, as it does in Ge.", "Through its 7 As, Ba shares faces with 3 Ba and 1 Mg, edges with 4 Ba, 1 Mg and 3 Al, and corners with 6 Mg and 7 Al. Through its 6 As, Mg shares faces with 2 Ba, edges with 2 Ba, 2 Mg and 4 Al, and corners with 12 Ba and 2 Al. Through its 4 As, Al shares edges with 3 Ba, 2 Mg and 2 Al, and corners with 7 Ba, 1 Mg and 2 Al (Al–As–Al 107°).", "No moments survive from a start with parallel spins.", "The band gap is indirect, from the zone-boundary point k = (0.5, 0.5, 0) to the zone-boundary point k = (1, 0, 0). The least direct gap lies at the zone-boundary point k = (1, 0, 0). Here k is in the reciprocal axes of the conventional cell.", "At its size, the gap in r²SCAN+rVV10 is typically 20 to 40% too narrow, by our tests, and can be under half the real one."], "on_the_method": {"known_error": "On compounds with a large volume per atom in our tests, it missed measured formation enthalpies by 0.06 eV per atom and volumes by 1.7% on average. Its competing phases and elements may have used any of our builds. Put on one zero, their energies agreed within 0.13 meV per atom in nine of ten, but about one magnetic run in fifty ended in another state."}}, "run_times": {"relaxation_and_ground_state": ["The learned potential PET-MAD, first guess at the structure, which DFT may not use (9 atoms): 16 s on 4 vCPUs (AMD EPYC).", "r²SCAN+rVV10 single point, 2 runs (9 atoms): 16 s (160 k-points) and 17 s (48 k-points, spin-polarised) on 4 vCPUs (AMD EPYC).", "r²SCAN+rVV10 relaxation (9 atoms, 80 k-points, 6 steps): 12 s on 16 vCPUs (AMD EPYC).", "r²SCAN+rVV10 single point with band energies, 2 runs (9 atoms, 96 k-points): 5 s (bands at 39 k-points) and 12 s (bands at 178 k-points) on 16 vCPUs (AMD EPYC).", "r²SCAN+rVV10 single point with band energies (9 atoms, 96 k-points, bands at 26 k-points): 9 s on 4 vCPUs (AMD EPYC).", "Together these used 12 vCPU-minutes."]}}